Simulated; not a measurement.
{"formula": "Mg2ZnSnF8", "space_group": "Cmmm", "property": "elastic stiffness", "method": {"name": "r²SCAN, from the stresses under strains of about 1% with the atoms relaxed, at 0 K", "program": "dft", "known_error": "In our tests of r²SCAN on semiconductors and insulators without moments, the bulk modulus was typically 6% from the measured one (167 crystals), and the shear modulus 4%, mostly too high (57)."}, "notes": ["The constants are the independent ones, in Voigt's notation, with x along a and y in the plane of a and b.", "The first three moduli are a polycrystal's, as Hill's means of Reuss's and Voigt's bounds, and they give the sound speeds and the Debye temperature. The hydrostatic bulk modulus is a single crystal's, in the limit of zero pressure. The minimum conductivity is Cahill's estimate of what vibrations alone would carry in the same solid fully disordered, at high temperature, and isn't the crystal's.", "An elastically stable crystal can still have unstable vibrations.", "The values leave out spin–orbit coupling.", "The remaining notes are on the crystal's structure and ground state.", "The gap of a halide in r²SCAN is typically 25 to 35% too narrow, by our tests."], "caution": "Some of these results are doubtful; see the notes after them.", "values": {"bulk_modulus_GPa": 91.6, "shear_modulus_GPa": 28.7, "young_modulus_GPa": 78.0, "poisson_ratio": 0.36, "elastically_stable": true, "elastic_constants_GPa": {"C11": 184, "C12": 26.1, "C13": 89.9, "C22": 168, "C23": 44.4, "C33": 160, "C44": 11.1, "C55": 45.4, "C66": 10.8}, "density_g_per_cm3": 4.13, "hydrostatic_bulk_modulus_GPa": 90.8, "bulk_modulus_bounds_GPa": [90.8, 92.5], "shear_modulus_bounds_GPa": [20.5, 36.9], "universal_anisotropy_index": 4.0, "bulk_over_shear_modulus": 3.19, "young_moduli_along_x_y_z_GPa": [133, 155, 110], "linear_compressibilities_along_x_y_z_per_TPa": [3.26, 4.63, 3.13], "longitudinal_sound_speed_km_per_s": 5.61, "transverse_sound_speed_km_per_s": 2.64, "mean_sound_speed_km_per_s": 2.97, "debye_temperature_K": 377, "minimum_lattice_thermal_conductivity_W_per_m_K": 1.1}, "structure": {"cell": {"a": 6.832, "b": 6.98, "c": 6.494}, "sites": [["Mg", "4k", 0, 0, 0.2362], ["Zn", "2b", 0.5, 0, 0], ["Sn", "2c", 0.5, 0, 0.5], ["F", "4i", 0, 0.1946, 0], ["F", "4j", 0, 0.1689, 0.5], ["F", "8o", 0.2877, 0, 0.216]], "relaxed_in": "r²SCAN", "starting_structure": "a calculated one from the Alexandria database"}, "ground_state": {"method": "r²SCAN", "program": "dft", "energy_above_hull_meV_per_atom": 103, "magnetic_order": "none"}, "notes_on_the_results": {"notes": ["The crystal is so anisotropic that its polycrystal's shear modulus, and what follows from that, is only a rough guide."]}, "run_times": {"this_property": ["r²SCAN relaxation in a fixed cell for the elastic constants, 6 runs (12 atoms, 108 k-points): from 8 s (4 steps) to 12 s (6 steps) on 16 vCPUs (AMD EPYC), summing to 56 s.", "r²SCAN relaxation in a fixed cell for the elastic constants (12 atoms, 108 k-points, 3 steps): 15 s on 4 vCPUs (AMD EPYC).", "Together these used 16 vCPU-minutes."]}}